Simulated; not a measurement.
{"formula": "BaReO4F", "space_group": "C2/m", "property": "Bader charges", "method": {"name": "r²SCAN, with Bader's analysis of the density", "program": "our DFT code", "known_error": "In our tests on over 100 crystals, our DFT code's and VASP's mean charges of an element differed by 0.01 e in the median, and by about 0.3 e at most, in perchlorates, where our DFT code's match a calculation with all the electrons."}, "notes": ["Sites are numbered by element in the order of the structure's list, and are given only where an element's atoms differ by 0.05 e or more.", "A Bader charge is not an oxidation state: in a salt it's usually smaller, and in an alloy it also counts how the atoms share the space.", "Our own script averages the atoms' charges, and gives any maximum of the density on a bond between two like atoms of a non-metal or metalloid to those atoms.", "The values leave out spin–orbit coupling.", "The remaining notes are on the crystal's structure and ground state.", "The gap in r²SCAN is typically 20 to 30% too narrow, by our tests."], "caution": "The crystal's structure or ground state is in some doubt; see the notes after the results.", "structure": {"cell": {"a": 9.132, "b": 8.376, "c": 7.603, "beta": 98.02}, "sites": [["Ba", "4i", 0.1923, 0, 0.165], ["Re", "4i", 0.3336, 0, 0.7373], ["O", "4i", 0.2244, 0, 0.5322], ["O", "4i", 0.4869, 0, 0.3087], ["O", "8j", 0.1753, 0.3274, 0.1371], ["F", "4i", 0.0824, 0, 0.8336]], "relaxed_in": "r²SCAN", "starting_structure": "a calculated one from the Alexandria database"}, "values": {"mean_charges_e": {"Ba": 1.73, "Re": 2.97, "O": -0.97, "F": -0.83}, "charges_of_unlike_sites_e": {"O1": -0.96, "O2": -0.94, "O3": -0.99}, "mean_basin_volumes_Å3": {"Ba": 25.8, "Re": 11.3, "O": 18.7, "F": 17.1}}, "ground_state": {"method": "r²SCAN", "program": "our DFT code", "energy_above_hull_meV_per_atom": 80, "magnetic_order": "none"}, "notes_on_the_results": {"notes": ["The basins leave out 10% of the cell, where the density is under 0.001 electrons per bohr³.", "The remaining notes are on the crystal's structure and ground state.", "The crystal's relaxation moved far from the starting structure."]}, "run_times": {"this_property": ["Our DFT code, r²SCAN single point with Bader charges (14 atoms, 147 k-points): 11 s on 16 vCPUs (Intel Xeon)."]}}